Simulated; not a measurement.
{"formula": "CoNiZn4", "space_group": "Cmmm", "property": "magnetic ordering temperature, exchange couplings and magnons", "method": {"name": "r²SCAN linear response, with a classical Monte Carlo", "program": "The DFT code and UppASD 6.0.2"}, "notes": ["The spins are turned slightly, with all the electrons free to relax, and the energy is mapped on E = −Σ J e·e over pairs of unit vectors, so a positive J favours parallel spins.", "The model leaves out anisotropy, which can hold a collinear order against a small gain.", "The Curie–Weiss temperature is much rougher than an ordering temperature, and can have the wrong sign where couplings compete.", "A coupling's neighbours are the number of such pairs that an atom of its first site has, on average.", "The remaining notes are on the crystal's structure and ground state.", "r²SCAN puts the magnetic metals Cr, Fe and Co too low in energy beside many of their compounds, so one that has been made can seem unstable, most of all where that element is among its competing phases."], "caution": "Some of these results are doubtful; see the notes after them.", "values": {"neel_temperature_K": null, "mean_field_temperature_K": null, "curie_weiss_temperature_K": 22, "model_keeps_the_order": false, "magnon_bandwidth_meV": null, "mean_spins_with_what_they_induce_μB": {"Co": 0.8}, "chief_couplings": [{"pair": "Co–Co", "distance_Å": 4.11, "neighbours": 2, "spins": "opposed", "J_meV": 5.42}, {"pair": "Co–Co", "distance_Å": 4.86, "neighbours": 2, "spins": "opposed", "J_meV": -0.95}, {"pair": "Co–Co", "distance_Å": 4.86, "neighbours": 2, "spins": "parallel", "J_meV": -0.29}, {"pair": "Co–Co", "distance_Å": 5.18, "neighbours": 2, "spins": "opposed", "J_meV": -7.86}, {"pair": "Co–Co", "distance_Å": 6.61, "neighbours": 4, "spins": "parallel", "J_meV": 5.84}, {"pair": "Co–Co", "distance_Å": 8.22, "neighbours": 2, "spins": "opposed", "J_meV": -1.59}, {"pair": "Co–Co", "distance_Å": 8.22, "neighbours": 2, "spins": "parallel", "J_meV": 0.87}, {"pair": "Co–Co", "distance_Å": 9.71, "neighbours": 8, "spins": "half opposed", "J_meV": -1.31}, {"pair": "Co–Co", "distance_Å": 9.71, "neighbours": 8, "spins": "half opposed", "J_meV": -0.08}, {"pair": "Co–Co", "distance_Å": 10.35, "neighbours": 2, "spins": "parallel", "J_meV": 1.35}]}, "structure": {"cell": {"a": 5.177, "b": 8.217, "c": 4.113}, "sites": [["Co", "2a", 0, 0, 0], ["Ni", "2b", 0.5, 0, 0], ["Zn", "4e", 0.25, 0.25, 0], ["Zn", "4h", 0.2484, 0, 0.5]], "relaxed_in": "r²SCAN", "starting_structure": "a calculated one from the Alexandria database"}, "ground_state": {"method": "r²SCAN", "program": "dft", "energy_above_hull_meV_per_atom": 101, "magnetic_order": "antiferromagnetic", "kind_of_order_is_decided_in_this_method": false}, "notes_on_the_results": {"notes": ["The state that began with all its spins parallel has lost its moments, and lies 2.5 meV per spin above this order in r²SCAN, which is far less than parallel spins do in the model. So its spins don't follow the model, and none of these values can be relied on.", "In this calculation it is a metal.", "All of one atom's couplings add up to: Co +32.0 meV. In such a sum each counts as positive where it favours this order. The model fades them out between 12 and 24 Å, and each sum is of the faded ones, though the chief couplings are given whole. In the model, parallel spins lie 13 meV per spin above this order, with the structure held.", "Cooled in UppASD, the model ends in a spiral or canted state, 3.7 meV per spin below this order. That gain is 18.9% of the cooled state's energy. In that state the Co–Co pairs at 8.22 Å that are opposed in this order have a mean cosine of +1.00, and the Co–Co pairs at 9.71 Å that are parallel in this order have a mean cosine of −0.29.", "In a classical Monte Carlo (UppASD) the cooled state orders at 114 K, against 148 K in mean field. Since that state isn't the collinear order that was calculated, neither of its temperatures is given as a value. Couplings from small turns may not hold so far from the calculated order, so they suggest only that turning some spins would lower it. Moments this small change their size as they turn, which the model leaves out, so the temperatures may be wrong by a factor of two or more.", "The response is on a k-mesh of 540 points, with a smearing of 0.1 eV.", "A metal's distant couplings converge slowly. In our test on 142 metals of up to 16 atoms, by the force theorem, a k-mesh 1.5 times as fine, with the couplings faded out by 36 Å, changed the mean-field temperature by a median 1%. It changed those stiffnesses and magnon speeds that we would give as values by a median 3%, and one in ten by over 14%, and it reversed the order's stability against small turns in 9 of the metals.", "The remaining notes are on the crystal's structure and ground state.", "The magnetic order is undecided, since the lowest states are too close to rank with confidence. Only some starts reach its moments, and DFT often gives such a metal moments that the real one lacks, so this one's may not be real."]}, "run_times": {"this_property": ["r²SCAN single point (12 atoms, 96 k-points, spin-polarised, light settings): 28 s on 4 vCPUs (AMD EPYC).", "r²SCAN single point with exchange couplings (12 atoms, 540 k-points, spin-polarised): 8.1 min on 16 vCPUs (Intel Xeon).", "UppASD, classical Heisenberg Monte Carlo temperature scan with the model's ground state (2 spins and 642 couplings per cell, supercells of some thousands of spins): 25 min on 2 vCPUs (AMD EPYC).", "Together these used 3.0 vCPU-hours."]}}